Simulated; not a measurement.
{"formula": "Sc2MnIr3Si4", "space_group": "P-4m2", "property": "relaxed structure and formation energy", "method": {"name": "r²SCAN", "program": "dft", "known_error": "On magnetic metals in our tests, it missed measured formation enthalpies by 0.08 eV per atom and volumes by 2% on average. Its competing phases and elements may have used any of our builds. Put on one zero, their energies agreed within 0.13 meV per atom in nine of ten, but about one magnetic run in fifty ended in another state."}, "notes": ["A learned potential took the relaxation's first steps, and DFT finished it. No distortion of lower symmetry was looked for, except any that an order of spins or orbitals brings, so the crystal may be unstable against one.", "The values with spin–orbit coupling rest on a further run, with no atom moved and the spins started along c. All the others leave it out.", "The hull is built from a list of measured and predicted phases of these elements, in the same method. Most of those were relaxed by a learned potential and then loosely by DFT, which in a few left the potential's cell as it was.", "In our tests the cohesive energies of 22 transition metals missed by 0.4 eV per atom on average, and a compound carries its elements' errors in proportion.", "The states at the Fermi level are averaged over about 0.1 eV.", "A label such as Ir1 counts that element's sites, in the structure's order.", "The formation energy is relative to hcp Sc (ferromagnetic in r²SCAN, unlike the real metal; the moments lower that metal by about 40 meV per Sc atom), antiferromagnetic δ-Mn (lower in r²SCAN than its usual form), fcc Ir and diamond Si.", "Our list of phases has no other structure of this formula, so none was compared.", "r²SCAN can give a metal moments that are too large, or that the real one lacks, and can choose the wrong order."], "caution": "Some of these results are doubtful; see the notes after them.", "values": {"formation_energy_eV_per_atom": -0.91, "energy_above_hull_meV_per_atom": 65, "cohesive_energy_eV_per_atom": 6.04, "band_gap_eV": 0.0, "states_at_fermi_level_per_eV_per_atom": 0.53, "unenhanced_sommerfeld_coefficient_mJ_per_K2_per_mol_of_atoms": 1.25, "density_g_per_cm3": 8.82, "volume_Å3_per_atom": 15.71, "magnetic_order": "antiferromagnetic", "kind_of_order_is_decided_in_this_method": false, "net_moment_μB_per_formula_unit": 0.0, "formation_energy_with_spin_orbit_eV_per_atom": -0.907, "band_gap_with_spin_orbit_eV": 0.0, "states_at_fermi_level_with_spin_orbit_per_eV_per_atom": 0.54, "dimensions_of_bonding": 3, "is_polar": false, "nearest_neighbours_Å": {"Ir–Si": 2.35, "Mn–Si": 2.43, "Sc–Si": 2.94}, "neighbours": {"Sc": "8 Si (4 at 2.94 and 4 at 3.31 Å), 6 Ir (4 at 3.04 and 2 at 3.18 Å) and 2 Mn at 3.18 Å", "Mn": "4 Si at 2.43 Å, 4 Ir at 2.75 Å and 4 Sc at 3.18 Å [distorted cuboctahedron]", "Ir1": "4 Si at 2.43 Å, 4 Mn at 2.75 Å and 4 Sc at 3.18 Å [distorted cuboctahedron]", "Ir2": "5 Si (1 at 2.35 and 4 at 2.39 Å) and 4 Sc at 3.04 Å", "Si1 and Si2": "4 Ir at 2.39 Å, 4 Si at 2.75 Å and 4 Sc at 3.31 Å [distorted cuboctahedron]", "Si3": "3 Ir (1 at 2.35 and 2 at 2.43 Å), 2 Mn at 2.43 Å and 4 Sc at 2.94 Å"}, "shortest_distances_of_other_pairs_Å": {"Sc–Sc": 3.89, "Mn–Mn": 3.89, "Ir–Ir": 3.89}, "lowest_mixture_of_other_formulas": [{"formula": "ScIrSi", "space_group": "Pnma", "share_of_atoms": 0.542, "formation_energy_eV_per_atom": -1.234, "structure_is_from": "the Materials Project"}, {"formula": "ScIr3Si7", "space_group": "R-3c", "share_of_atoms": 0.211, "formation_energy_eV_per_atom": -0.715, "structure_is_from": "the Materials Project"}, {"formula": "MnIrSi", "space_group": "Pnma", "share_of_atoms": 0.185, "formation_energy_eV_per_atom": -0.715, "structure_is_from": "the Materials Project"}, {"formula": "Mn5Si3", "space_group": "P6_3/mcm", "share_of_atoms": 0.061, "formation_energy_eV_per_atom": -0.378, "structure_is_from": "the Materials Project"}], "energy_above_that_mixture_meV_per_atom": 65}, "structure": {"cell": {"a": 3.886, "c": 10.399}, "sites": [["Sc", "2g", 0, 0.5, 0.2425], ["Mn", "1a", 0, 0, 0], ["Ir", "1b", 0.5, 0.5, 0], ["Ir", "2g", 0, 0.5, 0.6335], ["Si", "1c", 0.5, 0.5, 0.5], ["Si", "1d", 0, 0, 0.5], ["Si", "2g", 0, 0.5, 0.8593]], "relaxed_in": "r²SCAN", "before_relaxation": {"source": "a calculated one from the Alexandria database", "space_group": "P-4m2", "cell": {"a": 3.905, "c": 10.4}, "sites": [["Sc", "2g", 0, 0.5, 0.2391], ["Mn", "1a", 0, 0, 0], ["Ir", "1b", 0.5, 0.5, 0], ["Ir", "2g", 0, 0.5, 0.635], ["Si", "1c", 0.5, 0.5, 0.5], ["Si", "1d", 0, 0, 0.5], ["Si", "2g", 0, 0.5, 0.8627]]}}, "notes_on_the_results": {"notes": ["The magnetic order is undecided, since the lowest states are too close to rank with confidence.", "In its magnetic order, a distortion strains the crystal by up to 0.3%, which is averaged out in the structure that is given."]}, "run_times": {"relaxation_and_ground_state": ["The learned potential PET-OMat, first guess at the structure, which DFT may not use (10 atoms): 10 s on 4 vCPUs (AMD EPYC).", "r²SCAN single point, 5 runs (10 atoms): from 21 s (294 k-points, light settings) to 36 s (300 k-points, spin-polarised, light settings) on 4 vCPUs (Intel Xeon), summing to 2.2 min.", "r²SCAN single point, 11 runs (spin-polarised): from 10 s (10 atoms, 588 k-points) to 73 s (20 atoms, 400 k-points) on 16 vCPUs, summing to 4.7 min.", "r²SCAN relaxation, 4 runs (spin-polarised): from 12 s (10 atoms, 256 k-points, 5 steps) to 65 s (20 atoms, 400 k-points, 4 steps) on 16 vCPUs (AMD EPYC), summing to 2.2 min.", "r²SCAN single point with band energies (20 atoms, 400 k-points, bands at 162 k-points, spin-polarised): 4.1 min on 16 vCPUs (Intel Xeon).", "r²SCAN single point with density of states (20 atoms, 72 k-points, 576-point k-mesh for the density of states, spin-polarised): 30 s on 16 vCPUs (AMD EPYC).", "r²SCAN+SOC single point with density of states (20 atoms, 72 k-points, 576-point k-mesh for the density of states): 88 s on 16 vCPUs (Intel Xeon).", "Together these used 3.6 vCPU-hours."]}}